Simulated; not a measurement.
{"formula": "Fe5Si3", "space_group": "P6_3/mcm", "property": "core-level shift in X-ray photoemission", "of": {"line": "Si 2p", "reference": "silicon, in space group 227"}, "method": {"name": "r²SCAN without spin–orbit coupling, with a core electron lifted to the Fermi level on one atom in a supercell of 64 atoms, and the valence electrons relaxed (ΔSCF). Our own script subtracts the reference crystal's result", "program": "VASP 6.6.1, with our DFT code and pydefect 0.10.1 for a charged supercell's images", "known_error": "Our only tests on magnets were ten lines of Fe, Co, Ni, NiO, Co₃Sn₂S₂, CuBi₂O₄ and VN (to which r²SCAN gives moments), of which divalent Cu's lay 1.5 eV below the measured one, and the others from 0.7 below to 0.4 above, while in ionic oxides without moments most lines were about 1 eV too high."}, "notes": ["The spins were started in the crystal's antiferromagnetic order. The reference, silicon, is calculated with no moments allowed, so any shift includes what the moments themselves do.", "The reference is counted from its valence band's top, so the shift is higher than it would be from its Fermi level, by up to its gap. The reference's hole is corrected for its periodic images, and that is subtracted with it.", "A positive shift is a higher binding energy than the reference's. The initial-state part is from the level's depth in the ground state, and the screening part is positive where the hole is screened less well than in the reference. Satellites, vibrations and surfaces are left out.", "The level's depth is from the crystal's own cell, and the screening part from two runs of the supercell with the same settings, with the hole and without. There the hole's atom is a species of its own, and the others may have softer PAW files.", "The reference was calculated at its measured structure.", "The remaining notes are on the crystal's structure and ground state.", "r²SCAN puts the magnetic metals Cr, Fe and Co too low in energy beside many of their compounds, so one that has been made can seem unstable, most of all where that element is among its competing phases.", "r²SCAN can give a metal moments that are too large, or that the real one lacks, and can choose the wrong order."], "caution": "The crystal's structure or ground state is in some doubt; see the notes after the results.", "structure": {"cell": {"a": 6.72, "c": 4.67}, "sites": [["Fe", "4d", "1/3", "2/3", 0], ["Fe", "6g", 0.2345, 0, 0.25], ["Si", "6g", 0.6012, 0, 0.25]], "relaxed_in": "r²SCAN", "starting_structure": "a measured one from the Crystallography Open Database"}, "values": {"binding_energy_from_the_fermi_level_eV": 99.06, "binding_energy_shift_eV": 0.27, "initial_state_part_eV": 0.42, "screening_part_eV": -0.15, "counted_from": "the Fermi level", "reference_counted_from": "the valence band's top"}, "ground_state": {"method": "r²SCAN", "program": "our DFT code", "energy_above_hull_meV_per_atom": 6, "magnetic_order": "antiferromagnetic"}, "notes_on_the_results": {"notes": ["The remaining notes are on the crystal's structure and ground state.", "In its magnetic order, a distortion strains the crystal by up to 1.2% and shifts atoms by up to 0.09 Å, which is averaged out in the structure that is given."]}, "run_times": {"this_property": ["Our DFT code, r²SCAN DFPT permittivity and Born charges with their ground state (2 atoms, 9×9×9 k-mesh, 10×10×10 k-mesh for the field's response in a reduced basis): 9 s on 4 vCPUs (Intel Xeon).", "pydefect, image-charge correction: 2 s on 4 vCPUs (AMD EPYC).", "Its runs, timed or not, include those on its reference."]}}